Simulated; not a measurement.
{"film": "amorphous InGaZnO₄ of low density (4.75 g/cm³)", "defect": "one added H", "series": "Added H atoms in amorphous InGaZnO₄ of low density (4.75 g/cm³), from site to site", "method": "Plane-wave PAW DFT in our DFT code, at the one k-point (¼, ¼, ¼) and at the film's own fixed lattice. r²SCAN found the structures, with the middle of a smooth cutoff at 330 eV in the searches and then at 540 eV. HSE06, DD-PBE0 and HISS are single points at those structures, at 510 eV. DD-PBE0 has 1/ε∞ = 0.337 of exact exchange, by the film's calculated ε∞, and HISS is a double range-separated hybrid. An even number of electrons was relaxed without spin, and then tested for a lower magnetic state in r²SCAN, but in the hybrids only at saddles with a narrow gap. \"HSE06, relaxed\" is no single point, but has each structure converged again in HSE06. At each charge DFT relaxed starting structures about the site, and for a full shell that stayed there a learned potential proposed more. The lowest form at the site was taken, which needn't be the lowest in the cell. Where hops were searched, it then settled, step by step, into any lower minimum that it reaches with its electrons kept, either over less than 0.2 eV or, if that minimum is no hop away, by a way no higher than its lowest hop. Values are for the settled form unless they say otherwise. H was searched throughout one sphere, of radius 3.5 Å about an O, so its forms lie at different places. At +1 it's a hydroxyl. At −1 it was searched as H⁻ on metal, and separately as a hydroxyl beside two electrons that metals trap within 4.2 Å of the H, and a level takes the lower of those in each method unless it says otherwise. That second search mostly began by drawing two metals together as the O between them made way. It had no learned potential, hops or settling, so how fast its form arises is unknown, and charge 0 wasn't started from it. A formation energy has the Fermi level at the conduction edge, counts O from ½O₂ and H from ½H₂ at rest, and has Kumagai and Oba's correction for a charge's images. A level (q/q′) is the Fermi level at which those charges tie. Levels are counted from the same method's conduction edge in the perfect cell, with its atoms at rest, so a negative one is in the gap and a positive one in the band. That edge is at Γ, from a 2×2×2 mesh. Electrons that spread over more than a quarter of the atoms are the band's, and give no value. Atoms' shares and charges, lengths and harmonic wavenumbers are r²SCAN's. A free energy adds the ideal gas and three modes for each atom that comes or goes, and no other change in the film's vibrations or edges. To see whether the glass itself had relaxed, each full shell's form was undone, with any missing O put back in the best of up to 25 holes. A form one hop away wasn't, and may include such a gain. It's the end of one of the lowest few hops, and others may end lower. In, Ga and Zn count as bonded to O within 2.65, 2.35 and 2.5 Å, and to H within 2.45, 2.2 and 2.25. A bond to O is broken or made if it passes that by 0.15 Å on both sides. Coordinates are in Å from the O, the vacant site, the H or the middle of two H.", "film's_making": "The film is modelled by 8 cubic, periodic and stoichiometric cells of 168 atoms, with no surface and no hydrogen of their own. A learned potential cooled each from a melt, at 10 K/ps from 1,900 to 700 K, in a swollen box that it then released, which left it less dense, with wider voids. r²SCAN relaxed the cells to zero pressure, though a cube keeps a shear stress of about 1 GPa, and aged them: it put a vacancy (neutral, and +2) or a proton at each O, or a hydride beside each metal atom, relaxed, undid that and relaxed again, and kept any form that was over 0.04 eV lower with no O–O or metal–metal bond. A wider search can still find lower ones. A sputtered or ALD film isn't made so, and its structure may differ.", "known_errors": "At 34 sites r²SCAN's search was repeated with twice the effort and another seed. Of their 60 forms, 49 kept their energy within 0.05 eV. Seven came out lower, by up to 0.4 eV (about 30% of r²SCAN's gap), and four higher, by up to 0.75. Forms in five compositions were relaxed again in cells eight times as large, in r²SCAN at the lower cutoff and with no new search. Some bare vacancies then gave their electrons to the band, and fell by 0.4 to 1.5 eV (30% of r²SCAN's gap or more), so the small cell can hold forms that a film wouldn't. They were all three neutral ones whose filled level lay within 0.3 eV of the conduction edge, three of 13 from there to 0.7, and seven of nine at +1 within 0.6, but none of 13 deeper forms. With electrons kept at the defect, 39 levels moved by 0.05 eV (root mean square; 4% of that gap), and 81 formation energies by 0.06, but 20 others, in which more than five atoms move over 0.5 Å, by 0.18 (15%). At the same structures, 16 r²SCAN levels differed in VASP by 0.04 eV, and 40 formation energies by 0.07 (root mean squares; 3 and 5% of the gap). From each method's conduction edge, 29 levels lay on average 0.57 eV higher in r²SCAN than in the RPA with G₀W₀'s edge, and 0.40 higher in HSE06 (19 and 14% of G₀W₀'s gap). DD-PBE0's and HISS's differed from the RPA's by 2 and 5% of it (root mean squares), though their gaps are 17% wider. Those tests were made before the hydroxyl was searched at −1. With about twice the starts its energy stayed within 0.05 eV at 17 of 24 sites, fell at six, by up to 0.3 eV (about 25% of r²SCAN's gap), and rose at one, by 0.4. A site then also starts from the whole cell's other minima, which lowered about one in eight, by a median of 0.3 eV and up to 1.2. Others may be missed by as much. In cells eight times as large, 20 forms with two electrons trapped beside one H were relaxed again too. Five of the nine whose filled level lay over r²SCAN's conduction edge or within 0.3 eV of it gave them to the band, but none of 11 deeper ones. With their electrons kept, their levels moved by 0.05 eV (root mean square; 3% of r²SCAN's gap). With the hydroxyl, 13 r²SCAN levels differed in VASP by 0.02 eV (2% of the gap), and 11 lay on average 0.57 eV over the RPA's, HSE06's 0.36 over, DD-PBE0's 0.04 under and HISS's 0.06 over (19, 12, 1 and 2% of G₀W₀'s gap). The correction for images puts its whole charge at the H, which by a model of two point charges lowers its level by about 0.02 eV.", "lab_check": "We found no measured thermodynamic level or formation energy of this defect in an amorphous film, so those and their trends with composition are unchecked. r²SCAN and HSE06 make H a shallow donor in crystalline ZnO, In₂O₃ and β-Ga₂O₃, as H or muonium is observed to be, while DD-PBE0 and HISS put its (+1/−1) level 0.3 eV under β-Ga₂O₃'s conduction edge. In dense amorphous InGaZnO₄ each method makes the lowest H⁺ stabler than the lowest H⁻ up to the conduction edge, in all eight cells, and in HSE06 no neutral atom was stable at any of 58 sites, as measured carriers and muons imply. A hydroxyl beside two trapped electrons, which was searched after that check, is stabler than the cell's lowest H⁺ at the edge in one of them in DD-PBE0 and HISS, and in none in r²SCAN or HSE06. With no bar set, H⁻'s filled level there (at the 50 or so sites where it stood out from the valence band) was on average 27% shallower in HSE06 than a measured state that grows with H but may be OH's, and 3 to 6% deeper in HISS and DD-PBE0. Five of hydrogen's harmonic wavenumbers in crystalline ZnO and In₂O₃ were 5.3% from measured ones in r²SCAN (root mean square, with the stretches' anharmonicity taken out), which just misses our bar of 5%. HSE06's gap of amorphous InGaZnO₄ is 21% under measured ones, and DD-PBE0's and HISS's are 8 to 9% over.", "cell": {"atoms": "In24 Ga24 Zn24 O96", "side_Å": 13.65, "film's_density_g/cm³": 4.75}, "site": "cell 3, site 119, an O that was chosen at random, apart from its cell's others", "cell's_gap_eV": {"r²SCAN": 1.5, "HSE06": 2.6, "DD-PBE0": 4.14, "HISS": 3.46, "HSE06, relaxed": 2.64}, "calculated_static_permittivity_in_the_correction": 8.0, "charges": [{"charge": "+1", "starting_structures": "52, of which 9 went to another place or bonding", "hydrogen_is": "a hydroxyl", "hydrogen": [{"nearest_O_Å": 0.98, "next_O_Å": 1.85, "between_those_O_Å": 2.63, "nearest_O's_metals": "Zn at 2.03 Å (4 O), Zn at 2.09 Å (4 O), In at 2.15 Å (5 O)", "Bader_charge_e": 0.62}], "from_the_chosen_site_Å": 1.67, "film's_change": {"furthest_move": "Zn by 1.10 Å", "move_over_0.5_Å": "1 Zn and 3 O", "bonds_broken": "1 In–O and 2 Zn–O", "bonds_made": "2 In–O, 1 Ga–O and 2 Zn–O"}, "atoms_within_3.5_Å_xyz": "H 0.00 0.00 0.00; O 0.80 0.56 -0.03; O -0.42 -1.61 0.80; Zn 0.11 2.05 1.26; In 2.23 -1.04 -0.09; O -1.74 1.58 0.86; Zn 1.30 2.00 -1.38; Zn 0.43 -1.43 2.49; Ga -0.17 -3.14 -0.33; In -2.51 -1.77 0.79; O 2.34 -0.99 2.05; O 0.05 3.25 -0.50; O 2.35 -0.52 -2.27; O 1.51 -2.83 -1.01; O -1.78 -2.74 -1.14", "H's_wavenumbers_cm⁻¹": [3455, 1008, 731], "formation_energy_eV": {"r²SCAN": -0.82, "HSE06": -0.65, "DD-PBE0": -0.02, "HISS": -0.3, "HSE06, relaxed": -0.61}, "of_which_the_images'_correction_in_r²SCAN_eV": 0.12}, {"charge": "0", "searched_without": "any start from the hydroxyl beside trapped electrons, which with one electron may be a form too, and the lowest", "starting_structures": "2, of which 1 trapped their charge elsewhere in the film and 1 gave electrons to the conduction band", "no_form": "r²SCAN found none here, and the hybrids weren't tried."}, {"charge": "−1", "searched_as": "H⁻ on metal", "starting_structures": "45, of which 19 went to another place or bonding and 3 gave electrons to the conduction band", "hydrogen_is": "H on metal", "hydrogen": [{"nearest_O_Å": 2.568, "its_metals": "Zn at 1.71 Å (4 O), In at 1.81 Å (4 O)", "Bader_charge_e": -0.4}], "from_the_chosen_site_Å": 3.05, "film's_change": {"furthest_move": "O by 1.59 Å", "move_over_0.5_Å": "3 O, 1 Zn and 1 In", "bonds_broken": "2 In–O", "bonds_made": "3 In–O and 1 Zn–O"}, "atoms_within_3.5_Å_xyz": "H 0.00 0.00 0.00; Zn 1.05 -0.72 1.13; In -1.63 -0.67 -0.40; O 1.75 -1.78 -0.61; O -2.24 0.67 1.30; O -1.01 2.55 -0.43; O -0.72 -1.37 -2.39; Zn 0.86 2.80 -0.03; O 2.13 1.73 -1.10; O 0.74 0.05 2.91; In 2.90 -0.20 -1.22; O 2.98 -0.07 1.06; O 0.43 -2.51 1.97; Ga 0.68 -2.52 -1.98; In -1.22 0.51 3.12; O -2.31 -2.49 0.25; Ga -2.57 2.27 0.50", "H's_wavenumbers_cm⁻¹": [1577, 960, 705], "formation_energy_eV": {"r²SCAN": 0.82, "HSE06": 0.77, "DD-PBE0": 0.15, "HISS": 0.47, "HSE06, relaxed": 0.74}, "of_which_the_images'_correction_in_r²SCAN_eV": 0.15, "to_add_for_a_free_energy_eV": {"for its H, against 0.05 bar of H₂": {"100 °C": 0.32}}}, {"charge": "−1", "searched_as": "a hydroxyl beside two trapped electrons", "starting_structures": "92, of which 29 gave electrons to the conduction band, 16 went to another place or bonding and 5 trapped their charge elsewhere in the film", "hydrogen_is": "a hydroxyl", "hydrogen": [{"nearest_O_Å": 0.971, "next_O_Å": 2.58, "between_those_O_Å": 2.91, "nearest_O's_metals": "Zn at 2.08 Å (4 O), Zn at 2.13 Å (4 O), In at 2.17 Å (5 O)", "Bader_charge_e": 0.58}], "trapped_electrons": {"of_the_highest_filled_level": "In with 4 O has 22% (and gains 0.74 e), Zn with 4 O has 15% (and gains 0.26 e)", "closest_of_those_metals": "In–Zn at 2.66 Å, against 3.24 in the perfect film"}, "from_the_chosen_site_Å": 1.81, "film's_change": {"furthest_move": "O by 1.59 Å", "move_over_0.5_Å": "4 O and 2 Zn", "bonds_broken": "2 In–O and 3 Zn–O", "bonds_made": "2 In–O, 1 Ga–O and 3 Zn–O"}, "atoms_within_3.5_Å_xyz": "H 0.00 0.00 0.00; O 0.84 0.45 0.20; Zn 0.17 2.00 1.50; O -1.67 1.65 1.08; In 2.34 -1.12 0.30; Zn 1.36 1.95 -1.14; O -1.24 -2.22 -1.03; In -2.19 -1.64 1.19; Zn 0.13 -1.79 2.46; O 1.13 -2.69 0.90; O 2.39 -0.77 -1.98; O 0.14 3.20 -0.32; Zn 1.00 -0.20 -3.28; Ga 0.06 -3.40 -0.51; In -1.95 2.84 -0.62", "H's_wavenumbers_cm⁻¹": [3639, 892, 618], "trapped_electrons'_Kohn–Sham_level_eV": {"r²SCAN": 0.01, "HSE06": -0.48, "DD-PBE0": -1.69, "HISS": -0.86, "HSE06, relaxed": -0.71}, "formation_energy_eV": {"r²SCAN": 0.5, "HSE06": 0.37, "DD-PBE0": -0.06, "HISS": 0.4, "HSE06, relaxed": 0.31}, "of_which_the_images'_correction_in_r²SCAN_eV": 0.11, "relaxed_at_+1,_in_r²SCAN_at_the_lower_cutoff": {"over_the_form_given_at_+1_eV": 0.0, "film's_furthest_atom_from_its_first_place_Å": 1.1}}], "level_(+1/−1)_from_the_conduction_edge_eV": {"r²SCAN": 0.66, "HSE06": 0.51, "DD-PBE0": -0.02, "HISS": 0.35, "HSE06, relaxed": 0.46}, "that_level_with_each_form_at_−1_eV": {"searched as H⁻ on metal": {"r²SCAN": 0.82, "HSE06": 0.71, "DD-PBE0": 0.09, "HISS": 0.39, "HSE06, relaxed": 0.67}, "searched as a hydroxyl beside two trapped electrons": {"r²SCAN": 0.66, "HSE06": 0.51, "DD-PBE0": -0.02, "HISS": 0.35, "HSE06, relaxed": 0.46}}, "stable_charge_at_the_conduction_edge,_before_any_hop": {"r²SCAN": "+1", "HSE06": "+1", "DD-PBE0": "−1", "HISS": "+1", "HSE06, relaxed": "+1"}, "those_methods_agree_on_it": false, "notes": ["At charge +1, the film doesn't go back once the defect is undone, but in r²SCAN stays 0.24 eV over where it began.", "In the second form at −1, in r²SCAN, the highest filled level lies over the conduction edge or within 0.3 eV of it, so in a larger cell the band may take its electrons."], "note_on_the_runs": "A run of rough relaxations has up to four, with the time of all and the steps of the longest.", "run_times": ["rough r²SCAN relaxations of a search, in our DFT code, 32 runs (168 to 169 atoms): 65 to 502 s each on 8 vCPUs (AMD EPYC, Intel Xeon).", "relaxations with a learned potential, and not DFT, 2 runs (169 atoms): 7 s each on one shared H100.", "r²SCAN relaxation and single point, in our DFT code, 5 runs (168 to 169 atoms): 222 to 538 s each on 8 vCPUs (AMD EPYC, Intel Xeon).", "single points in HSE06, DD-PBE0, HISS, with the search for lower states, in our DFT code, 3 runs (168 to 169 atoms): 40 to 60 s each on one H200.", "HSE06 relaxation and single point, in our DFT code, 3 runs (168 to 169 atoms): 25 to 29 s each on one H200.", "r²SCAN force constants by finite differences, in our DFT code, 3 runs (169 atoms): 246 to 416 s each on 8 vCPUs (AMD EPYC).", "the molecule H₂ in each method, in our DFT code (2 atoms): 55 s on one H200.", "rough r²SCAN relaxations of a search, in our DFT code, 26 runs (168 to 169 atoms): 213 to 2,149 s each on 4 vCPUs (AMD EPYC, Intel Xeon).", "single points in HSE06, DD-PBE0, HISS, with the search for lower states, in our DFT code (169 atoms): 51 s on one H100.", "HSE06 relaxation and single point, in our DFT code (169 atoms): 29 s on one H100.", "single points in r²SCAN, HSE06, DD-PBE0, HISS, with the search for lower states, in our DFT code (168 atoms): 146 s on one H200.", "single points in HSE06, with the search for lower states, in our DFT code (168 atoms): 39 s on one H200."]}